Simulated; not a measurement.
{"formula": "CaGe3Se4", "space_group": "Pm", "property": "spin–orbit splittings at the band edges", "method": {"name": "r²SCAN with spin–orbit coupling", "program": "dft", "known_error": "In our tests on 11 semiconductors with no atom heavier than tellurium, r²SCAN's split-off energies were typically 5% under the measured ones (in Carrier and Wei, arXiv:cond-mat/0403409), while its gaps are usually too narrow, and its spin splittings have had only one test against measurement (Sakano et al., arXiv:1205.3005)."}, "notes": ["The bands, and so the gap, were made self-consistent with spin–orbit coupling, with no atom moved.", "Coordinates of k are in the reciprocal axes of the conventional cell."], "structure": {"cell": {"a": 4.253, "b": 3.983, "c": 11.694, "beta": 91.4}, "sites": [["Ca", "1a", 0, 0, 0], ["Ge", "1a", 0.0261, 0, 0.5026], ["Ge", "1b", 0.48, 0.5, 0.2362], ["Ge", "1b", 0.5051, 0.5, 0.734], ["Se", "1a", 0.083, 0, 0.2521], ["Se", "1a", 0.91, 0, 0.7411], ["Se", "1b", 0.4238, 0.5, 0.5156], ["Se", "1b", 0.4975, 0.5, 0.0136]], "relaxed_in": "r²SCAN", "starting_structure": "a calculated one, made by putting other elements into a structure from the Materials Project or the Crystallography Open Database and relaxing it with the learned potential PET-OMat"}, "values": {"r²SCAN_gap_without_the_coupling_eV": 0.79, "r²SCAN_gap_with_the_coupling_eV": 0.77, "valence_top_at": "near k = (0.5, 0.01, 0)", "conduction_bottom_at": "near k = (0.42, 0.02, −0.51)", "valence_spin_splitting_meV": 11, "valence_spin_splitting_coefficient_α_eV_Å": 0.36, "conduction_spin_splitting_meV": 25}, "ground_state": {"method": "r²SCAN", "program": "dft", "energy_above_hull_meV_per_atom": 72, "magnetic_order": "none"}, "notes_on_the_results": {"notes": ["Without the coupling, neither edge is a threefold level that lies clear of the other bands, so no split-off energy is given.", "Spins at the valence edge: the band's two branches lie 11 meV apart. The edge lies 0.016 Å⁻¹ from the zone-boundary point k = (0.5, 0, 0), where time reversal makes them meet, and 3.2 meV higher than the band there. Near that point they part by 2αk, with a linear coefficient α of 0.36 eV Å along [0 1 0], 0.16 roughly along [3 0 −1], and next to nothing at right angles to both. The spins mix Rashba's pattern with Dresselhaus's. Their component along any one axis makes up at most 83% of their squared length, with each direction of k weighted by its splitting squared. Rashba's pattern makes up 40% of the spins' squared length, with the same weights.", "Spins at the conduction edge: the band's two branches lie 25 meV apart. The edge lies 0.117 Å⁻¹ from the zone-boundary point k = (0.5, 0, −0.5), where time reversal makes them meet, and 147 meV lower than the band there. That is more than the splitting, so the edge has been moved by something else, and no linear coefficient describes it. Close to that point the band's branches part by 2αk, with α of 0.18 eV Å roughly along [3 0 −1], 0.09 along [0 1 0], and next to nothing at right angles to both, which doesn't count as the edge's.", "The remaining notes are on the crystal's structure and ground state.", "At its size, the gap in r²SCAN is typically 20 to 40% too narrow, by our tests, and can be under half the real one."]}, "run_times": {"this_property": ["r²SCAN+SOC single point with band energies (8 atoms, 50 k-points, with a search for the band edges over many further k-points): 40 s on 16 vCPUs (AMD EPYC)."]}}